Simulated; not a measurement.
{"formula": "Ac2SeF4", "space_group": "R-3m", "property": "orbital make-up of the electronic states", "method": {"name": "r²SCAN, with Löwdin's projections of the states", "program": "our DFT code", "known_error": "In our tests on 61 crystals, our DFT code and VASP agreed within 0.05 eV on a centre and 1 point on a share nine times in ten, but another choice of orbitals often changes a share by 10 to 60% of itself, and typically moves a centre by 0.1 eV, or by 0.3 for an early metal's d and 0.7 for a metal's p."}, "notes": ["Our DFT code projects the states on free atoms' orbitals, made orthogonal by Löwdin's method, and our own script averages over energy, so counts and shares are approximate.", "A shell's centre is the mean energy of the middle 80% of its filled states, over all its element's atoms, and its marks are the means around their 10% and 90% points. Its count includes its share of the bonds, so a formally empty shell has one too.", "What a shell has below the lowest energy that is counted, as in the 2s bands of N, O and F, is left out, so its count can be short.", "Energies are from the valence-band top, and states are counted down to −12 eV. A shell may have gaps between its marks, so its centre is a mean and needn't be a level. Weight in a distant band can pull a mark far out, and the centre too.", "The shares of the highest filled and the lowest empty state are means over any states that are degenerate with them. Those within 0.3 eV can differ, since a flatter band nearby can outweigh that state.", "The rest of the states lies in shells that aren't named, such as most elements' outer s, or in no orbital, as between the atoms. Most metals' empty p shells aren't projected on, so their neighbours' counts and shares take in part of that weight.", "The d shell of Ac is wide enough to take in part of the neighbours' states, so its weight in the filled states can be too high.", "The f shell of Ac is empty in the free atom, so its count is mixed in from other states, and its weight in the filled states depends much on the projection.", "r²SCAN puts the empty f levels of Ac too low, so their share of the lowest empty states can be too high.", "These states are calculated without spin–orbit coupling, which would split Se 4p.", "The remaining notes are on the crystal's structure and ground state.", "The gap of a halide in r²SCAN is typically 25 to 35% too narrow, by our tests.", "With spin–orbit coupling a gap in r²SCAN is usually too narrow, so it needn't be nearer the real one than the gap without."], "structure": {"cell": {"a": 4.326, "c": 23.972}, "sites": [["Ac", "6c", 0, 0, 0.2432], ["Se", "3a", 0, 0, 0], ["F", "6c", 0, 0, 0.1383], ["F", "6c", 0, 0, 0.4322]], "relaxed_in": "r²SCAN", "starting_structure": "a calculated one from the Alexandria database"}, "values": {"filled_shells": {"Ac 6d": {"electrons_per_atom": 1.1, "centre_eV": -3.93, "lower_mark_eV": -7.8, "upper_mark_eV": -0.6}, "Ac 5f": {"electrons_per_atom": 0.4, "centre_eV": -3.76, "lower_mark_eV": -7.2, "upper_mark_eV": -0.5}, "Se 4p": {"electrons_per_atom": 4.6, "centre_eV": -0.78, "lower_mark_eV": -1.2, "upper_mark_eV": -0.3}, "F 2p": {"electrons_per_atom": 5.4, "centre_eV": -4.68, "lower_mark_eV": -5.7, "upper_mark_eV": -3.9}}, "shares_within_0.3_eV_of_the_valence_band_top_percent": {"Se 4p": 80, "Ac 6d": 10, "Ac 5f": 5, "F 2p": 3, "the rest": 2}, "shares_within_0.3_eV_of_the_conduction_band_bottom_percent": {"Ac 6d": 62, "Ac 5f": 16, "F 2p": 3, "Se 4p": 1, "the rest": 19}, "shares_of_the_highest_filled_state_percent": {"Se 4p": 82, "Ac 6d": 8, "Ac 5f": 5, "F 2p": 4, "the rest": 1}, "shares_of_the_lowest_empty_state_percent": {"Ac 6d": 62, "Ac 5f": 13, "the rest": 25}}, "ground_state": {"method": "r²SCAN", "program": "our DFT code", "energy_above_hull_meV_per_atom": 0, "magnetic_order": "none"}, "run_times": {"this_property": ["Our DFT code, r²SCAN single point with density of states (7 atoms, 7×7×7 k-mesh, 15×15×15 k-mesh for the density of states): 12 s on 16 vCPUs (AMD EPYC)."]}}